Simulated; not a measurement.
{"material": "amorphous SiO₂/largely crystalline HfO₂ with an oxide layer of 50% Ce and 50% Gd, at 10.9×10¹⁴ cations/cm²", "family": "thinner and thicker dipole layers between amorphous silica and largely crystalline hafnia", "design": {"dopant": "Ce", "codopant": "Gd", "share": 50, "cations": 12}, "added_cations_1e14_per_cm2": {"Ce": 5.44, "Gd": 5.44}, "method": "Learned potentials made this structure. NEP89 quenched the two films, and PET-MAD relaxed them, and then, with every mass set to 25 u, melted the middle of the stack at 5000 K, held it at 3200 K for 4.5 ps, cooled it to 1400 K in 9 ps and then to 100 K, and relaxed it. r²SCAN in VASP at 420 eV (PAW, Γ point, dipole correction) then relaxed it for up to 12 steps, towards 0.12 eV/Å. Atoms tagged 0 stayed where the potentials put them, and those tagged 2 moved as one body. A threshold shift is the vacuum step of a blank, which is the same stack with a layer of HfO₂, less this stack's. The learned potential is poor for open 4f shells, so it melted Y in place of Gd, and only the DFT relaxation tells the two apart. There Gd is trivalent, with its 4f electrons held in the core, so their levels are left out of the gap. Our DFT code has no PAW file of Eu, Gd or Yb with 4f in the core, so VASP calculated these cells. The undoped ones are our DFT code's. The blank's layer has as many cations as this one. What HSE06 adds to the blank is taken from a blank with eight. No cell was tested for whether bonds still join the silica to the hafnia.", "check_against_measurements": "At this dose the method failed its check. With La, Al and Y, mean shifts from the blank were 0.37 V off, where predicting no shift gives 0.29, though the three came out in the measured order. From the stack with no layer, which wasn't the check's zero, they were 0.20 V off. The measured values were interpolated or scaled from other doses, and the other elements and quantities are unchecked at this one. No measured shift was compared for Ce. Measured with Gd alone, in other stacks: about −0.35 V from a cap of unknown dose, though +0.11 V without the gate's silicon overlayer (Caraveo-Frescas et al., Applied Physics Letters, 2012).", "limits": "There is no silicon channel, gate metal or fixed charge, and the layer was put at the interface by hand. The potentials have no explicit long-range electrostatics. PET-MAD's energies favour large dipoles more than r²SCAN's do, so it probably exaggerates differences between layers. The slab's free faces can set its gap. The melt's height is fixed by an assumed volume for each oxide, which the added thickness mostly repeats.", "note": "This is one small glass. Its step scatters from glass to glass by 0.6 to 1.2 V, depending on the layer, so only the mean of many is a prediction. A state's shares are of its weight inside VASP's PAW spheres, and another division would give other shares.", "zero_of_the_shifts": "The blank only adds HfO₂ to HfO₂, which should shift nothing, yet its vacuum step lies 0.41 ± 0.05 V from that of the stack with no layer, for an unknown cause. So the zero of these shifts is unsure by about that much, and those from the blank were mostly more negative than the measured ones.", "threshold_shift_of_all_cells_V": {"mean": -0.702, "standard_error": 0.07, "cells": 125, "mean_from_the_stack_with_no_layer": -0.285}, "r2SCAN": {"vacuum_step_hafnia_less_silica_eV": -0.858, "slab_gap_eV": 1.553, "highest_filled_state_shares": {"Si": 0.0, "O": 0.95, "Hf": 0.05, "Ce": 0.0, "Gd": 0.0}, "lowest_empty_state_shares": {"Si": 0.0, "O": 0.01, "Hf": 0.0, "Ce": 0.99, "Gd": 0.0}, "threshold_shift_V": -0.995, "largest_force_left_eV_per_angstrom": 0.188, "dopants": {"Ce": {"effective_coordination_number": 5.73, "oxygen_bond_angstrom": 2.258, "share_of_its_oxygens_on_Si": 0.18, "share_of_its_oxygens_on_Hf": 0.64}, "Gd": {"effective_coordination_number": 5.32, "oxygen_bond_angstrom": 2.292, "share_of_its_oxygens_on_Si": 0.34, "share_of_its_oxygens_on_Hf": 0.52}}, "Si_O_Si_bridges": 42, "oxygens_on_one_Si": 12, "O_O_bonds": 0}, "structure_from_the_learned_potentials": {"cell_angstrom": [10.5, 10.5, 30.0], "elements": "Si O O O O O O Si O Si O O Si O Si Si O O O O O O O Si O Si Si Si O Si O O Si O Si O O O Si Si O O O O O O Si Si O O O O O O Si Si O O O O O Si Si O O O O Si O Si O Si Hf O O Hf O O Hf Hf Hf O O Hf O O Hf O O O O O O Hf Hf O O Hf O O O O O O O O Hf O O Hf O O Hf Hf O O Hf O O O O O O Hf O Hf O O O Hf O O O Hf Hf Hf Hf O O O O O Hf Hf Ce O O O O Gd O O O O Ce O O Gd O Ce O O O Ce Gd O Ce Gd O Ce O O O O Gd Gd O", "tags": "111010101010111010011001010101100011111010010110000111001101001101000001211112221112221121212212111211121112221221221211222121111212212121212222111111111111111111111111111111111", "positions_angstrom": [[8.388, 3.922, 11.768], [3.885, 8.616, 9.96], [0.659, 9.114, 13.906], [4.388, 4.452, 6.075], [2.326, 8.519, 12.077], [7.135, 4.186, 6.008], [2.103, 3.509, 11.766], [8.097, 5.47, 6.384], [7.549, 2.556, 12.066], [2.338, 1.19, 5.82], [6.497, 1.456, 9.808], [5.652, 2.505, 7.453], [5.308, 7.938, 9.614], [7.526, 6.806, 9.622], [4.164, 5.683, 11.278], [0.326, 8.301, 8.445], [8.293, 8.205, 11.676], [5.387, 7.601, 8.053], [7.51, 8.94, 6.986], [9.332, 9.47, 15.778], [1.294, 6.497, 13.536], [2.685, 3.723, 7.788], [7.8, 0.941, 7.577], [0.006, 1.996, 10.711], [9.202, 10.196, 5.431], [7.626, 1.344, 10.977], [0.176, 9.542, 5.762], [1.798, 8.032, 13.537], [9.549, 5.746, 5.683], [3.459, 2.895, 11.109], [9.955, 6.348, 10.749], [5.148, 8.707, 5.791], [6.307, 1.23, 8.224], [0.181, 9.492, 7.376], [2.564, 7.98, 10.586], [2.664, 6.309, 10.752], [9.447, 8.444, 9.267], [5.257, 6.567, 10.493], [7.337, 5.289, 9.102], [5.132, 10.328, 6.047], [7.062, 6.669, 15.201], [1.743, 5.409, 5.847], [5.978, 4.854, 8.289], [9.908, 3.45, 11.274], [0.517, 6.892, 7.654], [3.36, 2.071, 9.697], [6.918, 9.049, 11.638], [0.481, 6.482, 6.08], [0.49, 7.967, 5.295], [2.345, 2.781, 5.362], [3.814, 0.568, 5.502], [7.219, 0.124, 11.973], [1.463, 8.449, 9.544], [9.108, 1.216, 10.345], [2.765, 4.144, 6.217], [6.256, 7.944, 6.722], [7.623, 4.405, 10.415], [6.373, 9.048, 10.11], [8.501, 5.274, 7.959], [4.41, 4.161, 10.79], [6.557, 0.323, 5.385], [7.849, 10.387, 6.315], [0.215, 10.044, 15.166], [8.724, 4.821, 13.05], [1.267, 0.123, 5.19], [0.847, 2.368, 9.371], [5.297, 0.058, 7.673], [2.272, 2.344, 8.533], [1.971, 1.234, 7.403], [5.749, 4.013, 6.899], [7.004, 6.656, 6.104], [8.854, 7.419, 10.356], [9.841, 2.254, 24.375], [6.948, 4.036, 21.137], [9.708, 2.116, 18.717], [0.377, 9.256, 20.71], [9.748, 3.944, 20.641], [3.443, 4.003, 24.801], [2.001, 7.502, 23.28], [4.592, 5.751, 24.368], [5.635, 2.378, 20.696], [9.578, 9.075, 19.018], [6.965, 0.494, 21.071], [9.839, 5.754, 24.383], [5.841, 5.752, 22.783], [5.883, 0.501, 24.749], [2.925, 4.004, 19.303], [1.805, 5.779, 19.354], [8.692, 7.505, 24.81], [1.783, 0.512, 21.107], [8.695, 0.51, 24.809], [1.76, 7.571, 21.134], [8.692, 4.002, 24.805], [4.59, 9.249, 24.373], [0.381, 2.209, 20.613], [0.591, 9.247, 22.798], [4.442, 5.5, 15.719], [0.346, 5.725, 20.714], [7.123, 0.505, 17.262], [0.634, 4.005, 24.748], [4.175, 9.238, 19.067], [4.233, 5.841, 12.846], [1.651, 3.455, 14.657], [3.119, 9.25, 22.986], [6.941, 9.04, 19.12], [1.7, 9.258, 19.163], [2.96, 7.516, 19.408], [8.37, 2.255, 22.986], [0.635, 0.504, 24.748], [7.256, 7.504, 23.276], [9.721, 7.5, 21.001], [3.443, 7.502, 24.8], [9.842, 9.253, 24.385], [5.623, 5.688, 20.696], [8.369, 9.256, 22.999], [3.115, 5.752, 22.984], [1.913, 1.862, 13.478], [0.598, 2.253, 22.792], [4.341, 5.625, 18.81], [4.482, 7.422, 20.791], [0.589, 5.757, 22.796], [3.122, 2.251, 22.991], [5.884, 4.009, 24.748], [8.261, 7.462, 19.53], [3.444, 0.5, 24.804], [5.592, 9.221, 20.644], [6.915, 2.397, 19.08], [6.917, 5.885, 19.104], [9.663, 5.946, 19.025], [7.257, 0.505, 23.281], [9.753, 0.499, 20.83], [8.368, 5.755, 22.995], [5.883, 7.498, 24.744], [5.618, 5.888, 17.228], [7.254, 4.005, 23.276], [3.114, 0.538, 19.389], [4.59, 2.252, 24.38], [1.256, 9.7, 16.391], [5.844, 2.258, 22.798], [1.737, 2.164, 19.06], [0.633, 7.504, 24.758], [5.844, 9.248, 22.791], [2.005, 4.002, 23.275], [2.006, 0.501, 23.277], [5.18, 0.589, 13.66], [3.029, 7.952, 14.614], [3.655, 0.71, 17.329], [2.453, 7.418, 17.338], [9.614, 3.906, 16.696], [5.15, 7.196, 14.215], [0.396, 1.131, 14.884], [0.115, 6.342, 15.902], [6.9, 4.276, 16.924], [1.735, 3.903, 21.08], [8.452, 4.056, 18.775], [5.442, 9.528, 15.158], [8.432, 7.344, 17.364], [2.283, 5.464, 15.589], [4.511, 0.549, 20.82], [8.642, 5.333, 15.422], [3.842, 1.88, 12.304], [5.346, 7.816, 16.979], [5.731, 1.949, 14.944], [3.537, 9.304, 16.459], [0.736, 5.214, 11.94], [6.98, 7.489, 21.173], [0.135, 7.871, 17.306], [0.836, 2.551, 16.792], [3.105, 0.51, 14.388], [8.212, 0.487, 19.166], [4.403, 4.071, 20.873], [4.322, 2.402, 19.036], [5.796, 8.666, 12.693], [0.769, 1.248, 11.907], [5.657, 2.087, 17.113], [7.219, 8.952, 16.459], [2.318, 4.04, 17.31]]}, "structure_after_r2SCAN": {"cell_angstrom": [10.5, 10.5, 30.0], "elements": "Si O O O O O O Si O Si O O Si O Si Si O O O O O O O Si O Si Si Si O Si O O Si O Si O O O Si Si O O O O O O Si Si O O O O O O Si Si O O O O O Si Si O O O O Si O Si O Si Hf O O Hf O O Hf Hf Hf O O Hf O O Hf O O O O O O Hf Hf O O Hf O O O O O O O O Hf O O Hf O O Hf Hf O O Hf O O O O O O Hf O Hf O O O Hf O O O Hf Hf Hf Hf O O O O O Hf Hf Ce O O O O Gd O O O O Ce O O Gd O Ce O O O Ce Gd O Ce Gd O Ce O O O O Gd Gd O", "tags": "111010101010111010011001010101100011111010010110000111001101001101000001211112221112221121212212111211121112221221221211222121111212212121212222111111111111111111111111111111111", "positions_angstrom": [[8.39, 3.928, 11.779], [3.902, 8.648, 9.96], [0.667, 9.217, 13.907], [4.388, 4.452, 6.075], [2.328, 8.585, 12.065], [7.135, 4.186, 6.008], [2.115, 3.512, 11.75], [8.097, 5.47, 6.384], [7.55, 2.556, 12.058], [2.338, 1.19, 5.82], [6.506, 1.455, 9.809], [5.652, 2.505, 7.453], [5.319, 7.949, 9.616], [7.514, 6.807, 9.608], [4.162, 5.713, 11.298], [0.326, 8.301, 8.445], [8.287, 8.173, 11.678], [5.387, 7.601, 8.053], [7.51, 8.94, 6.986], [9.308, 9.585, 15.736], [1.239, 6.606, 13.524], [2.685, 3.723, 7.788], [7.8, 0.941, 7.577], [0.021, 1.998, 10.718], [9.202, 10.196, 5.431], [7.644, 1.346, 10.969], [0.176, 9.542, 5.762], [1.788, 8.122, 13.528], [9.549, 5.746, 5.683], [3.476, 2.912, 11.09], [9.944, 6.325, 10.717], [5.148, 8.707, 5.791], [6.307, 1.23, 8.224], [0.181, 9.492, 7.376], [2.575, 8.02, 10.581], [2.673, 6.349, 10.762], [9.449, 8.444, 9.271], [5.263, 6.594, 10.52], [7.338, 5.284, 9.102], [5.132, 10.328, 6.047], [7.022, 6.686, 15.312], [1.743, 5.409, 5.847], [5.978, 4.854, 8.289], [9.908, 3.438, 11.3], [0.517, 6.892, 7.654], [3.378, 2.082, 9.683], [6.935, 9.054, 11.637], [0.481, 6.482, 6.08], [0.49, 7.967, 5.295], [2.345, 2.781, 5.362], [3.814, 0.568, 5.502], [7.268, 0.122, 11.966], [1.471, 8.458, 9.533], [9.125, 1.217, 10.346], [2.765, 4.144, 6.217], [6.256, 7.944, 6.722], [7.637, 4.408, 10.418], [6.392, 9.056, 10.107], [8.501, 5.274, 7.959], [4.418, 4.193, 10.806], [6.557, 0.323, 5.385], [7.849, 10.387, 6.315], [0.194, 10.165, 15.14], [8.72, 4.828, 13.066], [1.267, 0.123, 5.19], [0.855, 2.382, 9.376], [5.297, 0.058, 7.673], [2.272, 2.344, 8.533], [1.971, 1.234, 7.403], [5.749, 4.013, 6.899], [7.004, 6.656, 6.104], [8.849, 7.408, 10.344], [9.874, 2.387, 24.348], [6.987, 4.182, 21.092], [9.716, 2.276, 18.77], [0.416, 9.386, 20.699], [9.794, 4.08, 20.678], [3.476, 4.135, 24.775], [2.034, 7.634, 23.253], [4.625, 5.884, 24.341], [5.638, 2.516, 20.692], [9.599, 9.207, 19.028], [7.003, 0.605, 21.07], [9.873, 5.886, 24.357], [5.874, 5.885, 22.756], [5.916, 0.634, 24.722], [2.944, 4.14, 19.3], [1.837, 5.923, 19.361], [8.725, 7.637, 24.783], [1.825, 0.64, 21.093], [8.728, 0.643, 24.783], [1.803, 7.712, 21.118], [8.726, 4.134, 24.778], [4.623, 9.381, 24.347], [0.412, 2.344, 20.619], [0.624, 9.379, 22.771], [4.456, 5.567, 15.777], [0.379, 5.863, 20.709], [7.134, 0.673, 17.265], [0.668, 4.137, 24.721], [4.194, 9.388, 19.068], [4.206, 5.874, 12.87], [1.672, 3.542, 14.614], [3.152, 9.383, 22.959], [6.959, 9.169, 19.1], [1.728, 9.379, 19.147], [2.988, 7.652, 19.403], [8.404, 2.387, 22.959], [0.668, 0.636, 24.721], [7.29, 7.636, 23.25], [9.764, 7.64, 20.992], [3.476, 7.634, 24.774], [9.875, 9.385, 24.358], [5.637, 5.827, 20.687], [8.403, 9.388, 22.972], [3.148, 5.884, 22.958], [1.92, 1.926, 13.466], [0.631, 2.385, 22.766], [4.361, 5.738, 18.805], [4.519, 7.556, 20.758], [0.622, 5.889, 22.769], [3.155, 2.383, 22.964], [5.917, 4.141, 24.722], [8.29, 7.6, 19.541], [3.477, 0.632, 24.778], [5.618, 9.356, 20.628], [6.926, 2.507, 19.105], [6.925, 6.045, 19.096], [9.663, 6.066, 19.059], [7.291, 0.637, 23.255], [9.804, 0.627, 20.825], [8.402, 5.887, 22.968], [5.916, 7.631, 24.717], [5.66, 6.016, 17.233], [7.288, 4.137, 23.249], [3.134, 0.671, 19.398], [4.623, 2.384, 24.354], [1.221, 9.878, 16.395], [5.877, 2.391, 22.771], [1.756, 2.282, 19.068], [0.667, 7.636, 24.731], [5.877, 9.38, 22.764], [2.038, 4.134, 23.249], [2.04, 0.633, 23.25], [5.201, 0.673, 13.64], [3.008, 8.039, 14.618], [3.599, 0.856, 17.327], [2.428, 7.564, 17.336], [9.625, 3.998, 16.708], [5.148, 7.264, 14.241], [0.371, 1.242, 14.809], [0.103, 6.442, 15.921], [6.925, 4.378, 16.989], [1.771, 4.034, 21.063], [8.429, 4.183, 18.877], [5.415, 9.629, 15.151], [8.46, 7.473, 17.384], [2.281, 5.541, 15.562], [4.558, 0.686, 20.799], [8.665, 5.39, 15.464], [3.87, 1.892, 12.274], [5.298, 7.929, 16.99], [5.772, 2.072, 14.904], [3.518, 9.44, 16.459], [0.736, 5.23, 11.964], [7.011, 7.628, 21.16], [0.149, 8.008, 17.303], [0.854, 2.597, 16.822], [3.112, 0.617, 14.396], [8.242, 0.617, 19.194], [4.435, 4.209, 20.873], [4.319, 2.533, 19.054], [5.803, 8.708, 12.692], [0.807, 1.252, 11.899], [5.67, 2.271, 17.084], [7.198, 9.102, 16.506], [2.295, 4.15, 17.328]]}, "run_times": ["melt and quench of 2 cells with the learned potential PET-MAD, 64 runs (177 atoms): 2,506 to 5,642 s each on 4 vCPUs (AMD EPYC, Intel Xeon).", "r²SCAN relaxation in VASP, 128 runs (177 atoms): 2,319 to 20,330 s each on 16 vCPUs (AMD EPYC, Intel Xeon).", "HSE06 single point in VASP, 4 runs (177 atoms): 1,984 to 5,320 s each on 16 vCPUs (AMD EPYC)."]}